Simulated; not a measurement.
{"what": "The passage of one Sr atom through monolayer 1H-TaS₂ with one Ta vacancy.", "series": ["Metals through monolayer 1H-TaS₂ with one Ta vacancy (the metal changes)", "Sr through openings in monolayer 1H-TaS₂ (the opening changes)", "Sr through sheets with one metal vacancy (the sheet changes)"], "method": "Plane-wave PAW DFT in our DFT code, with a smooth cutoff about 330 eV, Gaussian smearing of 0.1 eV, a dipole correction and a search for lower electronic states at each minimum and top. Structures, and every value that names no other method, are from rev-vdW-DF2 on a shifted 2×2 k-mesh, at its own lattice constant. The values of r²SCAN+rVV10, RPBE are single points at those structures, and not their own minima or saddles. RPBE has no dispersion. In our tests r²SCAN+rVV10 made cells of this sheet magnetic with no guest, which is probably false and makes that method's values noisy. Each value under energies includes the change that rev-vdW-DF2 gave on a shifted 4×4 k-mesh. The periodic cell is neutral, with one guest, and the sheet free-standing, with no substrate, metal film or field. Energies are static, with no zero-point or thermal terms, and with collinear spin and no spin–orbit coupling.", "search": "The learned potential PET-MAD-S 1.6 proposed the structures: it dropped the atom on up to ten spots of each face (or of one, where they're alike) and put it at 16 random places in the sheet, all within 2.5 Å of the defect's middle, and relaxed 7 ways through, of which 2 had their minima relaxed in DFT. The minima and tops given here were then relaxed in rev-vdW-DF2, with every atom free and the cell fixed, the tops by a climbing elastic band. The atom was also dropped into the widest channel in rev-vdW-DF2 itself. The path is the lowest over all those hops, which may be joined through copies by symmetry. Hops that looked far lower than the highest weren't climbed. No path was tried on which the atom stays behind in place of one of the sheet's, so a lower route may exist. Bands were split at their relaxed dips, which then count as stops.", "lab_check": "The barriers are unchecked, as we found no measured one for a metal's passage through a known opening. Against related measurements, mostly on supported sheets or bulk crystals, r²SCAN+rVV10 missed two of our marks. Taking a top under the free atom's energy plus 0.3 eV as passable, it gave 4 of 5 reported outcomes (3 of them inferred with DFT's help), but not the only one that was blocked, Au at bilayer silica. For K on graphene it gave a binding 46% (0.46 eV) stronger, and a height just over 7% lower, than those on graphite, against marks of 25% and 7%. It met our marks on 6 bond lengths in graphene's holes (1.2% off on average; 4 are EXAFS fits of N-doped carbon powders) and on adatoms' sites and magnetism (5 of 6 right, but not Co's site).", "known_errors": "The search can miss a lower path or minimum. A second one, with other random starts and twice the effort, moved 5 of 58 random cases' barriers by over 0.1 eV: one down by 0.4 eV (53%), and four up by 8 to 14%. Another learned potential led DFT to a barrier over 0.1 eV lower in 2 of 27 (by 4 to 5%), and to such a deeper minimum in 1 of 28 (by 7% of its binding). Cells about twice as large moved 10 barriers by 0.05 eV on average (1.5% of their mean, but 45% of the smallest), and their binding energies by up to 7%, though the cases that depend most on the k-mesh weren't among them. In 4 cases VASP, on the same structures, differed by up to 0.02 eV in the barrier (at most 8%) and up to 0.13 eV in the binding energy (29% of that one).", "definitions": "A minimum counts if the guest has pulled none of the sheet's atoms from its place and lies within 3.3 Å of the defect's axis, or else only where no other was found. A landing is the lowest such one that an atom dropped from that side relaxed into, which can lie within the sheet, or at which the proposed paths stopped at over 2.1 Å from the middle on that side, if the way from there has the same top. A barrier is the path's top over that landing, so it leaves out the energy to get away again afterwards. The binding energy is the free atom's and the empty sheet's, less that of the deepest minimum that counts, which needn't lie on the path. A height is over the sheet's middle plane, as that lies about the atom. The solid metal is fcc Sr.", "empty_sheet": {"cell": "S32Ta15", "unstrained_lattice_constant_A": 3.325, "faces_are_alike": true, "widest_straight_channel_radius_to_the_nuclei_A": 1.86, "cell_moment_muB": {"rev-vdW-DF2": 0.0, "r²SCAN+rVV10": 0.96, "RPBE": 0.0}, "work_function_of_the_upper_face_eV": 5.86, "about": "This is the lowest form that was found from starts near the plain cut. One whose atoms have hopped to other sites could be lower.", "largest_move_as_the_opening_relaxed_A": 0.86}, "free_atom_moment_muB": {"rev-vdW-DF2": 0.0, "r²SCAN+rVV10": 0.0, "RPBE": 0.0}, "energies": {"barrier_from_above_eV": {"rev-vdW-DF2": 0.84, "r²SCAN+rVV10": 0.93, "RPBE": 1.03}, "binding_energy_eV": {"rev-vdW-DF2": 5.27, "r²SCAN+rVV10": 5.94, "RPBE": 4.91}, "top_over_the_free_atom_eV": {"rev-vdW-DF2": -4.43, "r²SCAN+rVV10": -5.01, "RPBE": -3.88}, "deepest_minimum_over_the_solid_metal_eV": {"rev-vdW-DF2": -3.69}, "top_over_the_solid_metal_eV": {"rev-vdW-DF2": -2.85}, "deepest_minimum_over_an_adatom_on_the_perfect_sheet_eV": {"rev-vdW-DF2": -0.53, "r²SCAN+rVV10": -0.94, "RPBE": -0.8}, "top_over_an_adatom_on_the_perfect_sheet_eV": {"rev-vdW-DF2": 0.31, "r²SCAN+rVV10": -0.01, "RPBE": 0.23}}, "agreement": {"barrier_from_above": "The 3 functionals span 0.19 eV (23% of rev-vdW-DF2's value), and agree on the sign.", "binding_energy": "The 3 functionals span 1.03 eV (20% of rev-vdW-DF2's value), and agree on the sign.", "top_over_the_free_atom": "The 3 functionals span 1.13 eV (26% of rev-vdW-DF2's value), and agree on the sign."}, "rates": {"about": "log₁₀ of the passages a second of an atom at the upper landing, by Arrhenius's law with an assumed, and not calculated, attempt frequency of 10¹³ per second. It leaves out getting away on the far side, and the atom's leaving by easier ways.", "at_100_C": {"rev-vdW-DF2": 1.7, "r²SCAN+rVV10": 0.4, "RPBE": -0.9, "spread_in_decades": 2.6}, "at_400_C": {"rev-vdW-DF2": 6.7, "r²SCAN+rVV10": 6.0, "RPBE": 5.3, "spread_in_decades": 1.4}}, "landing_from_above": {"height_A": 3.23, "nearest_neighbours_A": {"S": [2.72, 2.72, 2.72]}, "guest_hirshfeld_moment_muB": 0.0, "guest_bader_charge_e": 1.5, "sheet_bonds_opened": ["S–S from 2.12 to 3.34 Å", "S–S from 2.13 to 3.34 Å"], "largest_move_of_a_sheet_atom_A": 1.18, "cell_moment_muB": {"rev-vdW-DF2": 0.0, "r²SCAN+rVV10": 1.57, "RPBE": 0.0}, "work_function_of_the_upper_face_eV": 4.62}, "landing_from_below": {"height_A": -3.23, "nearest_neighbours_A": {"S": [2.72, 2.72, 2.72]}, "guest_hirshfeld_moment_muB": 0.0, "guest_bader_charge_e": 1.5, "sheet_bonds_opened": ["S–S from 2.12 to 3.34 Å", "S–S from 2.13 to 3.34 Å"], "largest_move_of_a_sheet_atom_A": 1.23, "cell_moment_muB": {"rev-vdW-DF2": 0.0, "r²SCAN+rVV10": 1.6, "RPBE": 0.0}, "work_function_of_the_upper_face_eV": 4.62}, "top_of_the_path": {"height_A": 1.73, "nearest_neighbours_A": {"S": [2.65, 2.67, 2.67], "Ta": [3.7, 3.71, 3.84]}, "guest_hirshfeld_moment_muB": 0.0, "guest_bader_charge_e": 1.45, "sheet_bonds_opened": ["S–S from 2.12 to 3.43 Å", "S–S from 2.13 to 3.42 Å"], "largest_move_of_a_sheet_atom_A": 1.43, "cell_moment_muB": {"rev-vdW-DF2": 0.0, "r²SCAN+rVV10": 0.27, "RPBE": 0.0}, "work_function_of_the_upper_face_eV": 5.63, "energy_of_bending_the_sheet_alone_eV": 1.71}, "path": {"about": "From above to below, in rev-vdW-DF2, without the finer mesh. Energies count from the landing from above, and the images' include the smearing's entropy.", "steps": [{"minimum_eV": 0.0, "height_A": 3.23, "nearest_neighbours_A": {"S": [2.72, 2.72, 2.72]}}, {"hop": "climbed", "top_eV": 0.84, "images_height_A": [3.23, 2.78, 1.73, 1.13, 0.8], "images_eV": [0.0, 0.29, 0.83, 0.6, 0.46], "images_cell_moment_muB": [0, 0, 0, 0, 0]}, {"minimum_eV": 0.47, "height_A": 0.8, "nearest_neighbours_A": {"S": [2.69, 2.69, 2.69, 3.05, 3.05, 3.05], "Ta": [3.48, 3.48, 3.48, 3.49, 3.49, 3.5]}}, {"hop": "a copy of another by symmetry", "top_eV": 0.84, "images_height_A": [0.79, 0.32, -0.25, -0.73, -1.12, -1.72, -2.75, -3.23], "images_eV": [0.46, 0.61, 0.63, 0.46, 0.61, 0.83, 0.32, 0.0], "images_cell_moment_muB": [0, 0, 0, 0, 0, 0, 0, 0]}, {"minimum_eV": 0.0, "height_A": -3.23, "nearest_neighbours_A": {"S": [2.72, 2.72, 2.72]}}], "crosses_this_far_from_the_axis_A": 0.0, "higher_paths_tops_eV": [1.17, 1.18]}, "structures": {"about": "Cartesian positions in Å, from rev-vdW-DF2, of the guest and of 24 of the sheet's atoms about its way.", "cell": [[13.302, 0.0, 0.0], [-6.651, 11.52, 0.0], [0.0, 0.0, 17.0]], "empty": ["S 1.64 -0.95 1.35", "S 1.39 -0.86 -0.76", "Ta -1.85 3.03 -0.14", "S -0.05 1.65 0.78", "S 0.00 1.89 -1.33", "S -1.63 4.79 1.53", "Ta 1.71 -3.12 0.14", "S 3.33 -3.81 -1.53", "Ta 3.54 0.04 0.10", "Ta 1.81 3.04 -0.10", "S 3.31 1.97 1.58", "S 3.36 1.88 -1.58", "S -4.95 -0.94 1.52", "S -5.04 -0.95 -1.57", "S -3.35 -3.88 1.56", "S -3.30 -3.82 -1.52", "Ta -3.27 -0.07 -0.10", "S -1.78 -1.04 1.64", "S -1.80 -1.02 -1.65", "S -3.28 1.90 1.48", "S -3.36 1.91 -1.67", "Ta -1.69 -2.81 0.10", "S -0.03 -3.86 1.66", "S 0.01 -3.79 -1.48"], "landing_from_above": ["Sr 0.00 0.00 3.30", "S 1.97 -1.14 1.80", "S 1.68 -0.97 -1.53", "Ta -1.55 2.89 -0.02", "S 0.00 2.27 1.79", "S 0.00 1.94 -1.53", "S -1.69 4.84 1.53", "Ta 1.73 -2.79 0.00", "S 3.30 -3.85 -1.59", "Ta 3.28 -0.10 0.00", "Ta 1.57 2.90 0.00", "S 3.29 1.90 1.53", "S 3.29 1.90 -1.51", "S -5.04 -0.96 1.53", "S -5.00 -0.93 -1.59", "S -3.35 -3.89 1.54", "S -3.30 -3.86 -1.59", "Ta -3.27 -0.10 -0.02", "S -1.96 -1.13 1.78", "S -1.68 -0.97 -1.53", "S -3.30 1.90 1.51", "S -3.31 1.91 -1.52", "Ta -1.72 -2.81 0.00", "S 0.00 -3.80 1.54", "S 0.00 -3.80 -1.51"], "landing_from_below": ["Sr 0.00 0.00 -3.30", "S 1.67 -0.96 1.52", "S 1.97 -1.14 -1.80", "Ta -1.56 2.89 0.00", "S 0.00 1.94 1.53", "S 0.00 2.27 -1.79", "S -1.69 4.79 1.59", "Ta 1.72 -2.78 0.01", "S 3.35 -3.89 -1.53", "Ta 3.29 -0.09 -0.01", "Ta 1.55 2.89 0.00", "S 3.29 1.90 1.51", "S 3.29 1.90 -1.54", "S -5.00 -0.93 1.60", "S -5.04 -0.96 -1.54", "S -3.31 -3.86 1.59", "S -3.35 -3.88 -1.53", "Ta -3.29 -0.09 0.01", "S -1.68 -0.97 1.54", "S -1.96 -1.13 -1.78", "S -3.29 1.90 1.52", "S -3.29 1.90 -1.53", "Ta -1.72 -2.78 0.02", "S 0.00 -3.82 1.52", "S 0.00 -3.81 -1.52"], "top_of_the_path": ["Sr -0.13 -0.07 1.95", "S 2.25 -1.26 1.84", "S 1.68 -0.97 -1.52", "Ta -1.55 2.94 0.01", "S 0.03 2.60 1.85", "S 0.01 1.92 -1.50", "S -1.70 4.91 1.47", "Ta 1.77 -2.82 0.01", "S 3.27 -3.85 -1.67", "Ta 3.32 -0.12 -0.07", "Ta 1.57 2.95 -0.07", "S 3.27 1.89 1.46", "S 3.30 1.90 -1.57", "S -5.19 -1.03 1.56", "S -4.90 -0.93 -1.58", "S -3.48 -3.98 1.57", "S -3.25 -3.78 -1.58", "Ta -3.39 -0.08 0.20", "S -2.41 -1.39 2.12", "S -1.43 -0.83 -0.92", "S -3.28 1.94 1.62", "S -3.26 1.83 -1.43", "Ta -1.76 -2.91 0.20", "S 0.04 -3.81 1.62", "S -0.04 -3.74 -1.44"]}, "run_times": ["relaxation with rev-vdW-DF2 in our DFT code (3 atoms): 9 s on 8 vCPUs (AMD EPYC).", "starting structures, relaxed by the learned potential PET-MAD-S 1.6 (47 atoms): 48 s on 4 vCPUs (AMD EPYC).", "rev-vdW-DF2 relaxations in our DFT code, with searches for lower electronic states, 39 runs (47 to 48 atoms): 83 to 1,688 s each on 16 vCPUs (AMD EPYC, Intel Xeon).", "a search for resting places and paths, by the learned potential PET-MAD-S 1.6 (48 atoms): 1,093 s on 8 vCPUs (AMD EPYC).", "rev-vdW-DF2 climbing elastic band in our DFT code, with a search for lower electronic states at its top, 15 runs (48 atoms): 223 to 762 s each on 16 vCPUs (AMD EPYC, Intel Xeon).", "single points in our DFT code, with searches for lower electronic states, by rev-vdW-DF2, r²SCAN+rVV10, RPBE, 5 runs (1 to 48 atoms): 33 to 3,107 s each on 16 vCPUs (AMD EPYC, Intel Xeon, Intel Xeon Platinum 8259CL).", "single points in our DFT code, with searches for lower electronic states, by rev-vdW-DF2 (47 atoms): 194 s on 16 vCPUs (Intel Xeon).", "rev-vdW-DF2 relaxation of the solid metal in our DFT code (1 atoms): 16 s on 8 vCPUs (AMD EPYC)."]}